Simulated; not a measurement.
{"material": "amorphous SiO₂/largely crystalline HfO₂ with an oxide layer of V, at 3.6×10¹⁴ cations/cm²", "family": "thinner and thicker dipole layers between amorphous silica and largely crystalline hafnia", "design": {"dopant": "V", "codopant": null, "share": 50, "cations": 4}, "added_cations_1e14_per_cm2": {"V": 3.63}, "method": "Learned potentials made this structure. NEP89 quenched the two films, and PET-MAD relaxed them, and then, with every mass set to 25 u, melted the middle of the stack at 5000 K, held it at 3200 K for 4.5 ps, cooled it to 1400 K in 9 ps and then to 100 K, and relaxed it. r²SCAN at 500 eV (PAW, Γ point, dipole correction) then relaxed it for up to 12 steps, towards 0.12 eV/Å. Atoms tagged 0 stayed where the potentials put them, and those tagged 2 moved as one body. The undoped stacks' and crystalline oxides' values were calculated beforehand in the DFT code, with the same PAW files. A threshold shift is the vacuum step of a blank, which is the same stack with a layer of HfO₂, less this stack's. The blank's layer has as many cations as this one. What HSE06 adds to the blank is taken from a blank with eight. No cell was tested for whether bonds still join the silica to the hafnia.", "check_against_measurements": "At this dose the method failed its check. With La, Al and Y, mean shifts from the blank were 0.165 V off, where predicting no shift gives 0.166, though the three came out in the measured order. From the stack with no layer, which wasn't the check's zero, they were 0.05 V off. The measured values were interpolated or scaled from other doses, and the other elements and quantities are unchecked at this one. No measured shift was compared for V.", "limits": "There is no silicon channel, gate metal or fixed charge, and the layer was put at the interface by hand. The potentials have no explicit long-range electrostatics. PET-MAD's energies favour large dipoles more than r²SCAN's do, so it probably exaggerates differences between layers. The slab's free faces can set its gap. The melt's height is fixed by an assumed volume for each oxide, which the added thickness mostly repeats.", "note": "This is one small glass. Its step scatters from glass to glass by 0.6 to 1.2 V, depending on the layer, so only the mean of many is a prediction. A state's shares are as the DFT code divides it among the atoms, and another division would give other shares.", "zero_of_the_shifts": "The blank only adds HfO₂ to HfO₂, which should shift nothing, yet its vacuum step lies 0.21 ± 0.05 V from that of the stack with no layer, for an unknown cause. So the zero of these shifts is unsure by about that much, and those from the blank were mostly more negative than the measured ones. This layer's mean shift is negative from the blank and positive from the stack with no layer, so the calculation doesn't show which way it moves a threshold.", "threshold_shift_of_all_cells_V": {"mean": -0.183, "standard_error": 0.064, "cells": 127, "mean_from_the_stack_with_no_layer": 0.032}, "r2SCAN": {"vacuum_step_hafnia_less_silica_eV": -1.581, "slab_gap_eV": 3.095, "highest_filled_state_shares": {"O": 0.95, "Si": 0.0, "Hf": 0.04, "V": 0.01}, "lowest_empty_state_shares": {"O": 0.27, "Si": 0.0, "Hf": 0.04, "V": 0.69}, "threshold_shift_V": 0.071, "largest_force_left_eV_per_angstrom": 0.119, "dopants": {"V": {"effective_coordination_number": 3.93, "oxygen_bond_angstrom": 1.724, "share_of_its_oxygens_on_Si": 0.12, "share_of_its_oxygens_on_Hf": 0.82}}, "Si_O_Si_bridges": 47, "oxygens_on_one_Si": 2, "O_O_bonds": 0}, "structure_from_the_learned_potentials": {"cell_angstrom": [10.5, 10.5, 29.0], "elements": "O O O O O O Si O Si Si Si O O O O O Si Si Si O O O O O O Si Si Si O O O Si O O O O Si O O O O Si O O O O Si Si O O Si Si O O Si O O O O O Si Si Si Si O O O Si O O O Si O O Hf O O Hf O Hf O O O Hf O Hf O O O O Hf O Hf Hf Hf Hf O O O O O O Hf O O O Hf O Hf O O O O Hf O O Hf Hf O O O Hf O O Hf O Hf O O O Hf Hf O O O Hf Hf O O O O Hf O O O O O V O O O V O V O O O V", "tags": "10111001101101000101001001100010000101111001000010001111001111100101010121112212222122111221211121121122211112112222121221122112211122122111222111111111111111", "positions_angstrom": [[7.738, 2.62, 10.068], [5.072, 6.774, 6.777], [5.902, 5.67, 9.903], [8.0, 4.371, 11.98], [1.15, 8.129, 12.257], [7.881, 7.636, 6.44], [1.552, 8.604, 6.782], [5.766, 8.103, 11.108], [4.359, 5.198, 10.009], [4.148, 9.952, 6.615], [8.292, 0.069, 11.857], [3.751, 6.139, 11.194], [2.979, 3.093, 6.684], [3.671, 1.861, 12.666], [3.766, 5.393, 8.507], [9.77, 1.144, 8.872], [4.413, 2.364, 6.916], [5.776, 8.885, 12.537], [8.202, 1.289, 9.275], [4.204, 3.679, 10.597], [1.189, 4.68, 8.266], [5.832, 3.13, 6.608], [1.842, 0.07, 12.425], [2.469, 7.542, 7.647], [9.342, 5.638, 5.719], [0.861, 6.598, 11.874], [3.409, 0.357, 12.139], [9.357, 4.074, 6.165], [6.7, 7.83, 8.632], [0.802, 9.751, 7.646], [1.082, 6.512, 10.249], [0.252, 5.694, 9.127], [4.373, 0.968, 6.067], [9.897, 6.681, 8.127], [2.63, 5.498, 6.184], [8.014, 6.812, 10.721], [3.447, 0.871, 9.069], [8.453, 1.63, 12.296], [0.692, 9.81, 10.194], [6.064, 2.65, 12.163], [9.874, 6.16, 12.302], [7.42, 2.819, 6.888], [1.883, 1.278, 8.886], [4.18, 4.324, 13.104], [0.444, 3.66, 6.078], [4.423, 2.023, 8.504], [1.805, 4.212, 6.809], [0.62, 0.262, 8.885], [6.504, 8.157, 16.407], [3.784, 10.035, 8.207], [9.432, 7.019, 6.586], [6.34, 7.835, 7.054], [4.383, 9.714, 12.742], [9.669, 4.86, 10.012], [6.573, 7.14, 10.088], [1.8, 5.585, 12.711], [8.34, 2.939, 5.479], [7.462, 1.465, 7.821], [3.806, 6.728, 13.876], [3.766, 0.449, 10.569], [4.529, 3.103, 12.106], [8.84, 5.524, 11.243], [3.406, 5.689, 12.725], [3.541, 6.37, 7.232], [8.438, 3.956, 7.564], [7.948, 0.013, 10.243], [2.795, 9.296, 5.91], [7.58, 2.851, 11.669], [5.598, 9.187, 6.49], [9.681, 9.868, 12.284], [0.24, 7.899, 6.043], [0.702, 9.605, 11.797], [7.802, 3.11, 21.502], [4.191, 3.172, 17.968], [2.232, 6.682, 19.405], [8.707, 8.416, 19.789], [7.801, 10.111, 21.503], [3.963, 1.356, 22.0], [9.697, 1.402, 16.534], [1.298, 6.605, 23.095], [7.845, 1.358, 23.46], [10.33, 6.607, 21.701], [10.329, 3.107, 21.703], [8.017, 3.082, 19.268], [2.592, 4.856, 23.471], [1.298, 3.105, 23.095], [1.044, 8.412, 19.664], [0.6, 10.233, 17.968], [8.931, 1.27, 19.884], [7.845, 4.858, 23.458], [6.552, 3.105, 23.089], [3.505, 6.603, 17.906], [9.215, 4.856, 21.987], [2.571, 3.088, 19.337], [4.92, 5.114, 18.113], [7.61, 10.298, 19.459], [0.152, 1.356, 23.515], [1.353, 4.764, 19.237], [4.077, 8.3, 15.895], [5.405, 1.355, 23.521], [5.167, 5.804, 16.118], [7.934, 10.221, 14.96], [1.298, 10.105, 23.095], [0.151, 4.857, 23.517], [2.551, 6.609, 21.513], [9.915, 3.066, 18.429], [10.257, 5.108, 17.995], [9.038, 4.904, 19.853], [4.924, 1.184, 18.061], [10.328, 10.105, 21.704], [9.475, 8.19, 16.032], [3.742, 1.346, 19.869], [5.076, 10.106, 21.708], [6.552, 6.604, 23.088], [2.592, 1.359, 23.472], [5.405, 8.354, 23.52], [4.642, 8.401, 17.901], [9.215, 1.356, 21.988], [5.832, 9.816, 18.732], [2.55, 3.11, 21.512], [7.802, 6.61, 21.502], [7.606, 6.441, 19.458], [1.682, 2.469, 17.323], [2.593, 8.358, 23.469], [3.964, 8.355, 21.998], [5.871, 6.987, 18.745], [10.11, 8.406, 18.115], [5.405, 4.855, 23.52], [7.844, 8.357, 23.457], [7.748, 3.41, 17.074], [2.177, 10.149, 19.412], [7.815, 1.554, 15.797], [0.151, 8.354, 23.517], [5.076, 3.106, 21.708], [8.076, 3.025, 14.519], [6.552, 10.104, 23.09], [9.216, 8.356, 21.987], [0.853, 6.813, 17.809], [6.598, 4.631, 19.179], [3.468, 10.187, 17.823], [5.076, 6.605, 21.706], [3.963, 4.855, 21.999], [2.55, 10.112, 21.513], [3.775, 4.902, 19.868], [8.37, 9.788, 17.629], [6.585, 1.648, 19.144], [8.837, 6.596, 17.95], [8.378, 4.352, 15.626], [5.987, 1.232, 16.418], [1.232, 1.499, 19.573], [7.003, 9.925, 12.53], [5.001, 7.179, 15.086], [6.062, 7.893, 13.789], [0.336, 1.634, 17.817], [7.636, 5.679, 15.18], [10.028, 4.673, 16.065], [3.606, 8.389, 19.792], [7.99, 8.957, 16.093]]}, "structure_after_r2SCAN": {"cell_angstrom": [10.5, 10.5, 29.0], "elements": "O O O O O O Si O Si Si Si O O O O O Si Si Si O O O O O O Si Si Si O O O Si O O O O Si O O O O Si O O O O Si Si O O Si Si O O Si O O O O O Si Si Si Si O O O Si O O O Si O O Hf O O Hf O Hf O O O Hf O Hf O O O O Hf O Hf Hf Hf Hf O O O O O O Hf O O O Hf O Hf O O O O Hf O O Hf Hf O O O Hf O O Hf O Hf O O O Hf Hf O O O Hf Hf O O O O Hf O O O O O V O O O V O V O O O V", "tags": "10111001101101000101001001100010000101111001000010001111001111100101010121112212222122111221211121121122211112112222121221122112211122122111222111111111111111", "positions_angstrom": [[7.718, 2.639, 10.034], [5.072, 6.774, 6.777], [5.856, 5.78, 9.984], [7.887, 4.468, 11.897], [1.086, 8.158, 12.257], [7.881, 7.636, 6.44], [1.552, 8.604, 6.782], [5.852, 8.289, 11.09], [4.312, 5.311, 10.048], [4.148, 9.952, 6.615], [8.351, 0.219, 11.956], [3.729, 6.281, 11.242], [2.979, 3.093, 6.684], [3.621, 1.983, 12.661], [3.766, 5.393, 8.507], [9.77, 1.144, 8.872], [4.413, 2.364, 6.916], [5.867, 9.032, 12.531], [8.202, 1.289, 9.275], [4.128, 3.797, 10.629], [1.189, 4.68, 8.266], [5.832, 3.13, 6.608], [1.92, 0.071, 12.434], [2.469, 7.542, 7.647], [9.342, 5.638, 5.719], [0.832, 6.62, 11.877], [3.458, 0.457, 12.148], [9.357, 4.074, 6.165], [6.7, 7.83, 8.632], [0.802, 9.751, 7.646], [1.075, 6.509, 10.256], [0.252, 5.694, 9.127], [4.373, 0.968, 6.067], [9.897, 6.681, 8.127], [2.63, 5.498, 6.184], [8.038, 6.889, 10.703], [3.447, 0.871, 9.069], [8.414, 1.8, 12.348], [0.704, 9.831, 10.207], [6.011, 2.729, 12.131], [9.851, 6.156, 12.302], [7.42, 2.819, 6.888], [1.883, 1.278, 8.886], [4.205, 4.476, 13.132], [0.444, 3.66, 6.078], [4.423, 2.023, 8.504], [1.805, 4.212, 6.809], [0.62, 0.262, 8.885], [6.967, 9.308, 16.492], [3.784, 10.035, 8.207], [9.432, 7.019, 6.586], [6.34, 7.835, 7.054], [4.502, 9.882, 12.77], [9.653, 4.876, 10.005], [6.585, 7.224, 10.113], [1.779, 5.62, 12.72], [8.34, 2.939, 5.479], [7.462, 1.465, 7.821], [3.638, 6.887, 13.967], [3.798, 0.503, 10.576], [4.488, 3.232, 12.13], [8.82, 5.572, 11.214], [3.374, 5.82, 12.779], [3.541, 6.37, 7.232], [8.438, 3.956, 7.564], [7.969, 0.088, 10.346], [2.795, 9.296, 5.91], [7.516, 2.938, 11.612], [5.598, 9.187, 6.49], [9.769, 10.069, 12.344], [0.24, 7.899, 6.043], [0.738, 9.662, 11.812], [8.309, 4.051, 21.567], [4.69, 4.067, 18.083], [2.784, 7.639, 19.46], [9.229, 9.359, 19.857], [8.308, 11.052, 21.568], [4.47, 2.298, 22.064], [10.183, 2.354, 16.643], [1.805, 7.546, 23.16], [8.352, 2.3, 23.524], [10.837, 7.548, 21.766], [10.836, 4.048, 21.768], [8.546, 4.012, 19.334], [3.099, 5.797, 23.536], [1.805, 4.046, 23.16], [1.576, 9.353, 19.739], [1.153, 11.159, 18.02], [9.451, 2.2, 19.946], [8.352, 5.799, 23.523], [7.059, 4.046, 23.154], [4.065, 7.523, 17.963], [9.722, 5.798, 22.052], [3.07, 3.997, 19.41], [5.437, 5.997, 18.231], [8.108, 11.233, 19.521], [0.659, 2.297, 23.58], [1.904, 5.694, 19.282], [4.477, 8.836, 15.808], [5.913, 2.296, 23.585], [5.494, 6.324, 16.114], [8.481, 11.189, 14.992], [1.805, 11.046, 23.16], [0.658, 5.798, 23.582], [3.059, 7.55, 21.578], [10.452, 4.014, 18.526], [10.791, 6.052, 18.07], [9.556, 5.847, 19.921], [5.448, 2.088, 18.105], [10.835, 11.047, 21.769], [9.98, 9.122, 16.128], [4.253, 2.234, 19.92], [5.583, 11.047, 21.772], [7.059, 7.546, 23.153], [3.1, 2.3, 23.537], [5.912, 9.296, 23.585], [5.221, 9.299, 17.806], [9.722, 2.297, 22.052], [6.342, 10.734, 18.787], [3.057, 4.052, 21.577], [8.31, 7.551, 21.567], [8.126, 7.382, 19.52], [2.19, 3.373, 17.392], [3.1, 9.299, 23.534], [4.472, 9.297, 22.063], [6.421, 7.889, 18.706], [10.636, 9.348, 18.182], [5.912, 5.797, 23.585], [8.351, 9.298, 23.522], [8.281, 4.36, 17.14], [2.746, 11.056, 19.452], [8.326, 2.522, 15.835], [0.658, 9.296, 23.582], [5.583, 4.047, 21.772], [8.585, 3.994, 14.57], [7.059, 11.046, 23.154], [9.723, 9.297, 22.052], [1.39, 7.756, 17.885], [7.123, 5.558, 19.275], [4.018, 11.062, 17.809], [5.584, 7.546, 21.771], [4.47, 5.796, 22.064], [3.057, 11.053, 21.578], [4.298, 5.839, 19.946], [8.896, 10.756, 17.698], [7.112, 2.579, 19.179], [9.373, 7.528, 18.036], [8.901, 5.315, 15.697], [6.498, 2.189, 16.46], [1.745, 2.412, 19.657], [7.144, 9.991, 12.706], [4.948, 7.473, 14.995], [6.061, 7.913, 13.708], [0.846, 2.552, 17.909], [8.116, 6.654, 15.376], [10.552, 5.626, 16.144], [4.148, 9.321, 19.837], [8.51, 9.942, 16.153]]}, "run_times": ["melt and quench of 2 cells with the learned potential PET-MAD, 64 runs (158 atoms): 4,164 to 5,514 s each on 4 vCPUs (AMD EPYC).", "r²SCAN relaxation, 128 runs (158 atoms): 107 to 878 s each on 16 vCPUs (AMD EPYC, Intel Xeon).", "HSE06 single point, 4 runs (158 atoms): 490 to 1,251 s each on 16 vCPUs (AMD EPYC, Intel Xeon)."]}